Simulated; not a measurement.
{"formula": "PbBiSbO6", "space_group": "P-31c", "property": "relaxed structure and formation energy", "method": {"name": "r²SCAN", "program": "dft", "known_error": "On oxides and halides in our tests, it missed measured formation enthalpies by 0.07 eV per atom and volumes by 1% on average. Its competing phases and elements may have used any of our builds. Put on one zero, their energies agreed within 0.13 meV per atom in nine of ten, but about one magnetic run in fifty ended in another state."}, "notes": ["A learned potential took the relaxation's first steps, and DFT finished it. No distortion of lower symmetry was looked for, except any that an order of spins or orbitals brings, so the crystal may be unstable against one.", "The values with spin–orbit coupling rest on a further run, with no atom moved. All the others leave it out. In our tests on four compounds of Pb, formation energies lay 0.12 eV per atom below measured enthalpies on average without the coupling, and 0.03 below with it.", "The hull is built from a list of measured and predicted phases of these elements, in the same method. Most of those were relaxed by a learned potential and then loosely by DFT, which in a few left the potential's cell as it was.", "Without spin–orbit coupling, which lowers free atoms of Tl, Pb, Bi and Po, the cohesive energy is too high.", "Our list of phases has no other structure of this formula, so none was compared.", "The gap in r²SCAN is typically 20 to 30% too narrow, by our tests.", "With spin–orbit coupling a gap in r²SCAN is usually too narrow, so it needn't be nearer the real one than the gap without."], "values": {"formation_energy_eV_per_atom": -1.295, "energy_above_hull_meV_per_atom": 37, "cohesive_energy_eV_per_atom": 4.04, "band_gap_eV": 1.77, "gap_is_direct": false, "least_direct_gap_eV": 2.19, "density_g_per_cm3": 8.2, "volume_Å3_per_atom": 14.26, "magnetic_order": "none", "formation_energy_with_spin_orbit_eV_per_atom": -1.203, "band_gap_with_spin_orbit_eV": 1.63, "least_direct_gap_with_spin_orbit_eV": 2.06, "dimensions_of_bonding": 3, "is_polar": false, "nearest_neighbours_Å": {"Sb–O": 2.0, "Pb–O": 2.17, "Bi–O": 2.39}, "neighbours": {"Pb": "6 O at 2.17 Å [PbO₆ octahedron, angles 77 to 96°]", "Bi": "6 O at 2.39 Å [BiO₆ octahedron]", "Sb": "6 O at 2.00 Å [SbO₆ octahedron, angles 85 to 92°]", "O": "1 Sb at 2.00 Å, 1 Pb at 2.17 Å and 1 Bi at 2.39 Å"}, "shortest_distances_of_other_pairs_Å": {"Pb–Sb": 3.17}, "lowest_mixture_of_other_formulas": [{"formula": "BiSbO4", "space_group": "C2/c", "share_of_atoms": 0.667, "formation_energy_eV_per_atom": -1.516, "structure_is_from": "the Materials Project"}, {"formula": "PbO2", "space_group": "P4_2/mnm", "share_of_atoms": 0.333, "formation_energy_eV_per_atom": -0.964, "structure_is_from": "the Materials Project"}], "energy_above_that_mixture_meV_per_atom": 37}, "structure": {"cell": {"a": 5.491, "c": 9.83}, "sites": [["Pb", "2c", "1/3", "2/3", 0.25], ["Bi", "2b", 0, 0, 0], ["Sb", "2d", "2/3", "1/3", 0.25], ["O", "12i", 0.0243, 0.3716, 0.6368]], "relaxed_in": "r²SCAN", "before_relaxation": {"source": "a calculated one from the Alexandria database", "space_group": "P-31c", "cell": {"a": 5.553, "c": 9.937}, "sites": [["Pb", "2c", "1/3", "2/3", 0.25], ["Bi", "2b", 0, 0, 0], ["Sb", "2d", "2/3", "1/3", 0.25], ["O", "12i", 0.0244, 0.3707, 0.6361]]}}, "notes_on_the_results": {"notes": ["Through its 6 O, Pb shares edges with 3 Sb, and corners with 6 Bi. Through its 6 O, Bi shares corners with 6 Pb and 6 Sb. Through its 6 O, Sb shares edges with 3 Pb, and corners with 6 Bi.", "The formation energy is relative to fcc Pb, rhombohedral Bi, rhombohedral Sb and O₂ molecules.", "No moments survive from a start with parallel spins.", "The band gap is indirect, from a point near k = (0.34, 0.33, 0.33) to Γ. The least direct gap lies at Γ. Here k is in the reciprocal axes of the conventional cell."]}, "run_times": {"relaxation_and_ground_state": ["The learned potential PET-MAD, first guess at the structure, which DFT may not use (18 atoms): 16 s on 4 vCPUs (Intel Xeon).", "r²SCAN single point, 3 runs (18 atoms): from 22 s (32 k-points) to 58 s (196 k-points) on 4 vCPUs (Intel Xeon), summing to 1.9 min.", "r²SCAN relaxation (18 atoms, 48 k-points, 5 steps): 31 s on 4 vCPUs (Intel Xeon).", "r²SCAN single point with band energies (18 atoms, 48 k-points, bands at 52 k-points): 11 s on 16 vCPUs (Intel Xeon).", "r²SCAN single point with band energies, 2 runs (18 atoms, 48 k-points): 13 s (bands at 15 k-points) and 20 s (bands at 21 k-points) on 4 vCPUs (Intel Xeon).", "r²SCAN+SOC single point with band energies, 2 runs (18 atoms, 32 k-points): 15 s (with a search for the band edges over many further k-points) and 18 s (bands at 11 k-points) on 16 vCPUs (Intel Xeon).", "Together these used 25 vCPU-minutes."]}}